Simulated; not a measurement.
{"formula": "Co2RuZnC", "space_group": "P4/mmm", "property": "magnetic ground state among collinear orders", "method": {"name": "r²SCAN", "program": "dft", "known_error": "On metals of V to Ni other than oxides and halides in our tests, it told rightly whether a magnet has a net moment or is an antiferromagnet in 82 of 96, made strong magnets' net moments 14% too large on average, and gave moments to 13 of 22 that have no magnetic order. Its competing phases and elements may have used any of our builds. Put on one zero, their energies agreed within 0.13 meV per atom in nine of ten, but about one magnetic run in fifty ended in another state."}, "notes": ["The moments are spins alone, and a site's is that within a sphere whose radius is about 0.4 of its atom's shortest bond.", "r²SCAN puts the magnetic metals Cr, Fe and Co too low in energy beside many of their compounds, so one that has been made can seem unstable, most of all where that element is among its competing phases.", "Plain r²SCAN's moments in the antiferromagnetic metals that we tested were about right where the measured ones are large, but 1 to 2 μB too high where those are about 2 μB or less. Plain r²SCAN also gives moments, small or large, to many metals that have no magnetic order."], "caution": "Some of these results are doubtful; see the notes after them.", "structure": {"cell": {"a": 3.764, "c": 3.969}, "sites": [["Co", "2e", 0, 0.5, 0.5], ["Ru", "1a", 0, 0, 0], ["Zn", "1c", 0.5, 0.5, 0], ["C", "1b", 0, 0, 0.5]], "relaxed_in": "r²SCAN", "starting_structure": "a calculated one from the Alexandria database"}, "values": {"magnetic_order": "antiferromagnetic", "kind_of_order_is_decided_in_this_method": true, "net_moment_μB_per_formula_unit": 0.0, "site_moments_μB": {"Co": [1.26, -1.26]}, "list_of_orders": [{"order": "the ground state's order (spins opposed in none of the Co–Co pairs at 2.67 Å, none of the other Co–Co pairs at 3.78 Å and all of the Co–Co pairs at 3.97 Å)", "energy_meV_per_magnetic_atom": -15.8}, {"order": "spins opposed in none of the Co–Co pairs at 2.67 Å, none of the other Co–Co pairs at 3.78 Å and half of the Co–Co pairs at 3.97 Å", "energy_meV_per_magnetic_atom": -3.9}, {"order": "parallel spins", "energy_meV_per_magnetic_atom": 0}, {"order": "spins opposed in all of the Co–Co pairs at 2.67 Å, none of the other Co–Co pairs at 3.78 Å and all of the Co–Co pairs at 3.97 Å", "energy_meV_per_magnetic_atom": 43}]}, "ground_state": {"method": "r²SCAN", "program": "dft", "energy_above_hull_meV_per_atom": 148}, "notes_on_the_results": {"notes": ["By their coarse meshes of k-points, the list's energies can be several meV off.", "Spins are parallel out to 3.76 Å, and opposed in all of the Co–Co pairs at 3.97 Å and in all at 4.78 Å. The spins form alternating (001) layers, 4.0 Å apart.", "This is the lowest state found from ten collinear starts. The list's distances and energies, per Co, are from rougher runs with fewer k-points, on the structure relaxed from parallel spins. With the two compared states relaxed and with the full k-points, this state lies 17.4 meV per Co below parallel spins. The list leaves out further states, from +4.9 up."]}}